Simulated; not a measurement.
{"formula": "YPd3Zn2", "space_group": "P6/mmm", "property": "relaxed structure and formation energy", "method": {"name": "r²SCAN", "program": "dft", "known_error": "On alloys and other crystals with few anions or none in our tests, it missed measured formation enthalpies by 0.05 eV per atom and volumes by 1.5% on average. Its competing phases and elements may have used any of our builds. Put on one zero, their energies agreed within 0.13 meV per atom in nine of ten, but about one magnetic run in fifty ended in another state."}, "notes": ["A learned potential took the relaxation's first steps, and DFT finished it. No distortion of lower symmetry was looked for, except any that an order of spins or orbitals brings, so the crystal may be unstable against one.", "The hull is built from a list of measured and predicted phases of these elements, in the same method. Most of those were relaxed by a learned potential and then loosely by DFT, which in a few left the potential's cell as it was.", "In our tests the cohesive energies of 22 transition metals missed by 0.4 eV per atom on average, and a compound carries its elements' errors in proportion.", "The states at the Fermi level are averaged over about 0.1 eV.", "The formation energy is relative to hcp Y (ferromagnetic in r²SCAN, unlike the real metal; the moments lower that metal by about 40 meV per Y atom), fcc Pd (ferromagnetic in r²SCAN, unlike the real metal; the moments lower that metal by about 10 meV per Pd atom) and hcp Zn."], "values": {"formation_energy_eV_per_atom": -0.683, "energy_above_hull_meV_per_atom": 62, "cohesive_energy_eV_per_atom": 3.91, "band_gap_eV": 0.0, "states_at_fermi_level_per_eV_per_atom": 0.42, "unenhanced_sommerfeld_coefficient_mJ_per_K2_per_mol_of_atoms": 0.99, "density_g_per_cm3": 8.64, "volume_Å3_per_atom": 17.26, "magnetic_order": "none", "dimensions_of_bonding": 3, "is_polar": false, "nearest_neighbours_Å": {"Pd–Zn": 2.54, "Y–Zn": 3.17}, "neighbours": {"Y": "6 Zn at 3.17 Å, 12 Pd at 3.39 Å and 2 Y at 3.96 Å", "Pd": "4 Zn at 2.54 Å, 4 Pd at 2.75 Å and 4 Y at 3.39 Å [icosahedron]", "Zn": "6 Pd at 2.54 Å, 3 Y at 3.17 Å and 3 Zn at 3.17 Å"}, "lowest_mixture_of_other_formulas": [{"formula": "YPd2Zn", "space_group": "P6_3/mmc", "share_of_atoms": 0.667, "formation_energy_eV_per_atom": -0.82, "structure_is_by_analogy": true}, {"formula": "PdZn", "space_group": "P4/mmm", "share_of_atoms": 0.333, "formation_energy_eV_per_atom": -0.596, "structure_is_from": "the Materials Project"}], "energy_above_that_mixture_meV_per_atom": 62}, "structure": {"cell": {"a": 5.494, "c": 3.963}, "sites": [["Y", "1a", 0, 0, 0], ["Pd", "3g", 0.5, 0, 0.5], ["Zn", "2c", "1/3", "2/3", 0]], "relaxed_in": "r²SCAN", "before_relaxation": {"source": "a calculated one from the Alexandria database", "space_group": "P6/mmm", "cell": {"a": 5.55, "c": 3.997}, "sites": [["Y", "1a", 0, 0, 0], ["Pd", "3g", 0.5, 0, 0.5], ["Zn", "2c", "1/3", "2/3", 0]]}}, "notes_on_the_results": {"notes": ["Another structure of this formula, one from Alexandria in space group P6_3/mmc, lies 48 meV per atom below the crystal. That structure has a formation energy of −0.731 eV per atom and 16.9 Å³ per atom, and is listed with 12 atoms in its primitive cell. On its own mesh of k-points, that structure's gap is zero in r²SCAN.", "No lower state came from starting with parallel or opposed spins."]}, "run_times": {"relaxation_and_ground_state": ["The learned potential PET-MAD, first guess at the structure, which DFT may not use (6 atoms): 19 s on 4 vCPUs (AMD EPYC).", "r²SCAN single point, 10 runs: from 8 s (6 atoms, 441 k-points, light settings) to 25 s (6 atoms, 1,053 k-points) on 4 vCPUs (Intel Xeon), summing to 2.5 min.", "r²SCAN single point, 2 runs (12 atoms, spin-polarised, light settings): 11 s (240 k-points) and 11 s (216 k-points) on 16 vCPUs (Intel Xeon).", "r²SCAN relaxation (6 atoms, 490 k-points, 5 steps): 21 s on 4 vCPUs (Intel Xeon).", "r²SCAN relaxation (6 atoms, 1,053 k-points, 4 steps): 10 s on 16 vCPUs (Intel Xeon).", "r²SCAN single point with band energies (6 atoms, 490 k-points, bands at 185 k-points): 15 s on 4 vCPUs (Intel Xeon).", "Together these used 22 vCPU-minutes."]}}